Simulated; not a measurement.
{"formula": "Au9InBi2", "space_group": "P-1", "property": "Mössbauer parameters", "of": {"nucleus": "197Au"}, "method": {"name": "r²SCAN", "program": "dft", "known_error": "Those of linear gold(I) were 11 to 38% too small, and those of square-planar gold(III) up to 1.9 mm/s off, most of all where the measured one is near zero."}, "notes": ["Spin–orbit coupling is left out, which can move the gradients at and beside Au, In and Bi. In our tests it moved some heavy elements' by next to nothing, and Bi's in Bi₂Se₃ by over half.", "Where the asymmetry is near 1, the signs and Vzz's axis say little."], "caution": "The crystal's structure or ground state is in some doubt; see the notes after the results.", "structure": {"cell": {"a": 5.598, "b": 5.346, "c": 8.573, "alpha": 99.76, "beta": 92.26, "gamma": 100.07}, "sites": [["Au", "1a", 0, 0, 0], ["Au", "2i", 0.2826, 0.9263, 0.2889], ["Au", "2i", 0.1491, 0.4662, 0.8657], ["Au", "2i", 0.3392, 0.4243, 0.171], ["Au", "2i", 0.3594, 0.3049, 0.5708], ["In", "1d", 0.5, 0, 0], ["Bi", "2i", 0.1241, 0.7802, 0.6144]], "relaxed_in": "r²SCAN", "starting_structure": "a calculated one from the Alexandria database"}, "values": {"sites": {"Au1": {"isomer_shift_mm_per_s": null, "quadrupole_splitting_mm_per_s": 1.9, "Vzz_1e21_V_per_m2": 15.6, "asymmetry": 0.98}, "Au2": {"isomer_shift_mm_per_s": null, "quadrupole_splitting_mm_per_s": 1.64, "Vzz_1e21_V_per_m2": 14.5, "asymmetry": 0.64, "Vzz_axis": "at 89° to its shortest bond (to Au)"}, "Au3": {"isomer_shift_mm_per_s": null, "quadrupole_splitting_mm_per_s": -1.22, "Vzz_1e21_V_per_m2": -10.3, "asymmetry": 0.85, "Vzz_axis": "at 69° to its shortest bond (to Au)"}, "Au4": {"isomer_shift_mm_per_s": null, "quadrupole_splitting_mm_per_s": -1.85, "Vzz_1e21_V_per_m2": -15.3, "asymmetry": 0.97, "Vzz_axis": "towards a neighbouring Au"}, "Au5": {"isomer_shift_mm_per_s": null, "quadrupole_splitting_mm_per_s": -1.41, "Vzz_1e21_V_per_m2": -13.1, "asymmetry": 0.29, "Vzz_axis": "towards a neighbouring Au"}}}, "ground_state": {"method": "r²SCAN", "program": "dft", "energy_above_hull_meV_per_atom": 57, "magnetic_order": "none"}, "notes_on_the_results": {"notes": ["The parameters are for atoms at rest. Velocities are for the γ ray of 77.3 keV. The splitting has the sign of eQVzz, for the ground level's tabulated quadrupole moment Q of +547 mb (Stone, IAEA, INDC(NDS)-0833, 2021). A site's number counts its element's sites in the structure's order.", "At Au1 the isomer shift comes out as +0.52 mm/s.", "At Au1 the asymmetry is so near 1 that the quadrupole splitting and Vzz have no sign.", "At Au2 the isomer shift comes out as +1.49 mm/s.", "At Au3 the isomer shift comes out as +0.18 mm/s.", "At Au4 the isomer shift comes out as +0.67 mm/s.", "At Au5 the isomer shift comes out as +1.31 mm/s.", "By Löwdin's projections in the DFT code, Au1's d orbitals hold 9.74 electrons, and dxy + dx²−y² − (dxz + dyz)/2 − dz² is 0.00, with z along the axis of Vzz; Au2's d orbitals hold 9.73 electrons, and dxy + dx²−y² − (dxz + dyz)/2 − dz² is 0.00, with z along the axis of Vzz; Au4's d orbitals hold 9.74 electrons, and dxy + dx²−y² − (dxz + dyz)/2 − dz² is +0.03, with z along the axis of Vzz. These counts move charge from anions to cations, so they compare only between sites with like neighbours, and to about 0.03 electron. A positive imbalance makes Vzz more positive, but uneven p orbitals, which aren't counted, often outweigh it.", "The isomer shift is against a source in Pt, from the density at the nucleus by a straight line that is fitted to the measured shifts of 12 sites. It misses those by nearly a fifth of their range, so the shift isn't given as a value.", "The remaining notes are on the crystal's structure and ground state.", "The crystal's relaxation moved far from the starting structure."]}, "run_times": {"this_property": ["r²SCAN single point with electric field gradients (12 atoms, 840 k-points): 2.0 min on 16 vCPUs (Intel Xeon).", "r²SCAN single point with electric field gradients on a coarser k-mesh as a check (12 atoms, 378 k-points): 54 s on 16 vCPUs (Intel Xeon).", "r²SCAN single point (12 atoms, 378 k-points): 35 s on 16 vCPUs (AMD EPYC).", "Together these used 56 vCPU-minutes."]}}